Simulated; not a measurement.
{"formula": "Sc2MgO", "space_group": "R3m", "property": "optical response and colour of a metal", "method": {"name": "r²SCAN", "program": "dft", "known_error": "In our tests on 21 metals, its reflectance near 633 nm missed the measured one by 4 percentage points in the median, but by 19 to 28 in copper, TiN and AuAl₂, and in an earlier test by 38 in VN."}, "notes": ["The spectrum is that of independent particles, without local fields or spin–orbit coupling. The free electrons' damping isn't calculated, but taken as 0.1 eV. The transitions between bands are smeared by 0.1 eV, and their lifetimes, which would smooth peaks and dips, are left out.", "A reflectance is a flat surface's at normal incidence, and the colour is that of its mirror reflection in daylight. They and ε are means over polarisations. The film is free-standing and has that mean ε, and the sunlight is AM1.5G. The sphere is far smaller than the wavelength, and a value for a range is a mean over photon energy.", "These are the figures of the magnetic order that is given, and can change much with that order. The plasma energy and colour can be far off if the moments are false.", "The lowest plasmon is taken as the first energy at which ε₁ rises through zero with an ε₂ under 2, or under 5 if that zero is sharp. The strongest peak of energy loss can lie far higher. Over 8 eV ε₁ often grazes zero, so the plasmon can be many eV wide, and another zero could have counted. Its energy hasn't been tested against measurement."], "caution": "The crystal's structure or ground state is in some doubt; see the notes after the results.", "values": {"unscreened_plasma_energy_of_free_electrons_eV": 2.63, "least_unscreened_plasma_energy_over_polarisations_eV": 1.42, "polarisation_of_plasmon_and_onset": "across c", "lowest_plasmon_eV": 9.02, "interband_onset_eV": null, "reflectance_percent": {"450 nm": 49, "550 nm": 54, "633 nm": 56, "650 nm": 58}, "permittivity_at_633_nm": {"ε1": -4.0, "ε2": 12}, "interband_ε2": {"0.5 eV": 81, "0.75 eV": 36, "1 eV": 30, "1.25 eV": 22, "1.5 eV": 17, "2 eV": 12, "3 eV": 6.1, "5 eV": 5.3}, "plasmonic_quality_−ε1/ε2_at_633_nm": 0.32, "colour_CIELAB": {"L*": 78, "a*": -1, "b*": 5, "C*": 5}, "sunlight_absorbed_by_an_opaque_piece_percent": 40, "daylight_through_a_10_nm_film_percent": 35, "width_of_hyperbolic_range_eV": 0.0, "absorption_of_a_small_sphere_in_water_um2_per_um3": {"400 to 700 nm": 30, "700 to 1350 nm": 5.8}, "mean_interband_ε2_from_800_to_2500_nm": 32}, "structure": {"cell": {"a": 3.216, "c": 23.285}, "sites": [["Sc", "3a", 0, 0, 0], ["Sc", "3a", 0, 0, 0.2289], ["Mg", "3a", 0, 0, 0.4462], ["O", "3a", 0, 0, 0.6154]], "relaxed_in": "r²SCAN", "starting_structure": "a calculated one from the Alexandria database"}, "ground_state": {"method": "r²SCAN", "program": "dft", "energy_above_hull_meV_per_atom": 92, "magnetic_order": "antiferromagnetic"}, "notes_on_the_results": {"notes": ["The free electrons' plasma energy is 2.63 eV (3.1 across c and 1.4 along c). The plasmon is given for light polarised across c, where the crystal conducts best. That polarisation's ε₁ first rises through zero at 3.47 eV, but with an ε₂ of 4.2 that is too damped to count as a plasmon. With such a loss a zero counts only if its width is under a fifth of its energy, and this one's width is 0.99 eV. The lowest zero that is sharp, or has little loss, is the plasmon at 9.02 eV. By axis, the lowest plasmons are: none under 8 eV (a zero at 3.47 eV is too damped) across c and 7.31 eV (a zero at 3.55 eV is too damped) along c.", "Up to 8 eV, the mean ε₂ of the transitions between bands has a local peak of 7.3 at 4.4 eV. For light polarised across c, the ε₂ of the transitions between bands is already over 1 at 0.3 eV, the lowest energy that is looked at, so no onset is given. A clear window, in which it stays under 1 just above the plasmon, is looked for only where the plasmon lies under 5 eV.", "At 633 nm, depending on the polarisation, it reflects 57% across c and 54% along c, a contrast of 3 points.", "Between 0.5 and 5 eV, a small sphere of it in water absorbs with its most prominent peak at 3.35 eV, where its cross-section for each volume is 60 μm² per μm³ and ε is −1.9 + 5.1i for the polarisation that absorbs most. By 5 eV that cross-section has risen further, to 90. The sphere's plasmon needs ε₁ near −3.5 and a small ε₂.", "From 0.3 eV, the lowest energy that is looked at, to 1.81 eV, ε₁ is negative for one polarisation and positive for another, and that is the widest of several such stretches. But to count as hyperbolic it has to be larger in size than ε₂ in both, and no such range is 0.05 eV wide. Within that stretch it comes nearest at 0.80 eV, where ε is −29 + 42i across c and 15 + 25i along c.", "The remaining notes are on the crystal's structure and ground state.", "Another structure of this formula, one from Alexandria in space group R-3m, lies 32 meV per atom below the crystal.", "DFT often gives a metal weak moments that the real one lacks, so this one's may not be real."]}, "run_times": {"this_property": ["r²SCAN single point with independent-particle optics (8 atoms, 2,048 k-points, 101 bands, k·p interpolation between the k-points, spin-polarised): 1.9 min on 16 vCPUs (AMD EPYC)."]}}